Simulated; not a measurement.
{"formula": "Li4Eu3Bi4", "space_group": "Immm", "property": "Bader charges", "method": {"name": "r²SCAN+rVV10, with Bader's analysis of the density", "program": "our DFT code", "known_error": "In our tests on over 100 crystals, our DFT code's and VASP's mean charges of an element differed by 0.01 e in the median, and by about 0.3 e at most, in perchlorates, where our DFT code's match a calculation with all the electrons."}, "notes": ["Sites are numbered by element in the order of the structure's list, and are given only where an element's atoms differ by 0.05 e or more.", "A Bader charge is not an oxidation state: in a salt it's usually smaller, and in an alloy it also counts how the atoms share the space.", "Our own script averages the atoms' charges, and gives any maximum of the density on a bond between two like atoms of a non-metal or metalloid to those atoms.", "Electrons between the atoms, as in an electride, count as an atom's unless the density has a maximum there.", "The values leave out spin–orbit coupling.", "The remaining notes are on the crystal's structure and ground state.", "r²SCAN puts Eu's filled 4f levels too high, which narrows the gap of a compound of divalent Eu or closes it, and its volume can be 5% too small."], "caution": "The crystal's structure or ground state is in some doubt; see the notes after the results.", "structure": {"cell": {"a": 4.773, "b": 7.599, "c": 15.707}, "sites": [["Li", "8l", 0, 0.3089, 0.3246], ["Eu", "2a", 0, 0, 0], ["Eu", "4j", 0.5, 0, 0.3733], ["Bi", "4h", 0, 0.2066, 0.5], ["Bi", "4i", 0, 0, 0.2154]], "relaxed_in": "r²SCAN+rVV10", "starting_structure": "a calculated one from the Open Quantum Materials Database"}, "values": {"mean_charges_e": {"Li": 0.85, "Eu": 1.28, "Bi": -1.81}, "charges_of_unlike_sites_e": {"Bi1": -1.49, "Bi2": -2.13}, "mean_basin_volumes_Å3": {"Li": 3.9, "Eu": 23.0, "Bi": 50.0}}, "ground_state": {"method": "r²SCAN+rVV10", "program": "our DFT code", "energy_above_hull_meV_per_atom": 0, "magnetic_order": "ferromagnetic", "kind_of_order_is_decided_in_this_method": false}, "notes_on_the_results": {"notes": ["The remaining notes are on the crystal's structure and ground state.", "The magnetic order is undecided, since the lowest states are too close to rank with confidence.", "Spin–orbit coupling takes the ground state's density of states at the Fermi level from 0.34 to 0.50 per eV per atom.", "r²SCAN+rVV10 can choose the wrong magnetic order in a metal."]}, "run_times": {"this_property": ["Our DFT code, r²SCAN+rVV10 single point with Bader charges (11 atoms, 400 k-points, spin-polarised): 85 s on 16 vCPUs (Intel Xeon)."]}}